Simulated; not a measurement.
{"formula": "Cs3Ce2AcSe6", "space_group": "C2/m", "property": "electric field gradients and quadrupole couplings", "method": {"name": "r²SCAN+rVV10", "program": "dft", "known_error": "In our tests on 74 crystals, none a known magnet or with a U, 83 quadrupole couplings lay typically 10% from the measured ones, but small ones can be far off, and in four salts with nearly degenerate d orbitals Fe's Mössbauer splittings were mostly 1.6 to 3 times too large."}, "notes": ["The gradients are for atoms at rest. Vzz is the tensor's principal value of largest size. A coupling is the size of eQVzz/h, for the isotope's tabulated quadrupole moment Q (Stone, IAEA, INDC(NDS)-0833, 2021). A site's number counts its element's sites in the structure's order.", "Spin–orbit coupling is left out, which can move the gradients at and beside Ce. In our tests it moved some heavy elements' by next to nothing, and Bi's in Bi₂Se₃ by over half.", "We haven't compared a gradient at Ac with measurement, so the known error doesn't cover it.", "The gradients are those of the magnetic state, whose order, uneven filling of the orbitals or slight distortion can give a site a gradient or an asymmetry that the structure's symmetry forbids. Where it makes a site's atoms differ, the largest is given. An NQR line leaves out the hyperfine field of that order, which would split it.", "The remaining notes are on the crystal's structure and ground state.", "r²SCAN leaves the 4f electron of trivalent Ce at the Fermi level, which can make an insulator a metal. A partly filled 4f shell has several states in r²SCAN, and a calculation can end in one that is up to 0.1 eV per atom above the lowest.", "r²SCAN+rVV10 can choose the wrong magnetic order, or give one to a crystal that really has none."], "caution": "The crystal's structure or ground state is in some doubt; see the notes after the results.", "structure": {"cell": {"a": 7.744, "b": 13.411, "c": 8.717, "beta": 107.23}, "sites": [["Cs", "2a", 0, 0, 0], ["Cs", "4g", 0, 0.3352, 0], ["Ce", "4h", 0, 0.1668, 0.5], ["Ac", "2d", 0, 0.5, 0.5], ["Se", "4i", 0.221, 0, 0.6933], ["Se", "8j", 0.2365, 0.3283, 0.6942]], "relaxed_in": "r²SCAN+rVV10", "starting_structure": "a calculated one from the Alexandria database"}, "values": {"sites": {"Cs1": {"Vzz_1e21_V_per_m2": -11.4, "asymmetry": 0.05, "Vzz_axis": "at 38° to its shortest bond (to Se)", "isotope": "133Cs", "quadrupole_coupling_size_MHz": 0.945, "highest_NQR_line_MHz": 0.202}, "Cs2": {"Vzz_1e21_V_per_m2": -11.2, "asymmetry": 0.01, "Vzz_axis": "at 43° to its shortest bond (to Se)", "isotope": "133Cs", "quadrupole_coupling_size_MHz": 0.93, "highest_NQR_line_MHz": 0.199}, "Ce": {"Vzz_1e21_V_per_m2": null}, "Ac": {"Vzz_1e21_V_per_m2": 13.9, "asymmetry": 0.03}, "Se1": {"Vzz_1e21_V_per_m2": -1.04, "asymmetry": 0.34}, "Se2": {"Vzz_1e21_V_per_m2": -1.01, "asymmetry": 0.46}}}, "ground_state": {"method": "r²SCAN+rVV10", "program": "dft", "energy_above_hull_meV_per_atom": 3, "magnetic_order": "antiferromagnetic"}, "notes_on_the_results": {"notes": ["In 10²¹ V/m², Vzz comes out as +3.3 (asymmetry 0.03) at Ce. That isn't given as a value, since the f shell may be partly filled, and this calculation can't be relied on for which of its orbitals are filled.", "The remaining notes are on the crystal's structure and ground state.", "Beside the open 4f shell of trivalent Ce, the gap in r²SCAN+rVV10 usually opens at the 4f levels, and one of this size was typically a third of HSE06's in our tests."]}, "run_times": {"this_property": ["r²SCAN+rVV10 single point with electric field gradients (12 atoms, 100 k-points, spin-polarised): 50 s on 16 vCPUs (AMD EPYC)."]}}